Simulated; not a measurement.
{"formula": "Y6Ir2Sn", "space_group": "Immm", "property": "plasma frequency and Fermi velocity", "method": {"name": "r²SCAN", "program": "The DFT code and BoltzTraP2 26.3.1", "known_error": "In our tests on 28 metals, its plasma frequencies missed the measured ones by 13% in the median and were mostly too high, most of all in the magnets Fe and FeSn, at 1.7 and 2.6 times the measured."}, "notes": ["BoltzTraP2 interpolated the bands from 1530 irreducible k-points. The sums over the Fermi surface are at 300 K, without spin–orbit coupling. The plasma frequency is Drude's, unscreened. All electrons are taken to have one mean free path λ, which isn't calculated. Correlations that make electrons heavier are left out."], "values": {"plasma_frequency_eV": 1.67, "rms_fermi_velocity_1e5_m_per_s": 2.33, "resistivity_times_mean_free_path_1e-16_ohm_m2": 45.7, "lowest_plasma_frequency_eV": 1.38, "highest_plasma_frequency_eV": 1.81, "resistivity_times_mean_free_path_along_best_axis_1e-16_ohm_m2": 36.3, "resistivity_times_mean_free_path_along_worst_axis_1e-16_ohm_m2": 67.0}, "structure": {"cell": {"a": 9.516, "b": 9.699, "c": 10.307}, "sites": [["Y", "8l", 0, 0.2938, 0.2371], ["Y", "8m", 0.1885, 0, 0.1705], ["Y", "8n", 0.2831, 0.3184, 0], ["Ir", "4g", 0, 0.165, 0], ["Ir", "4i", 0, 0, 0.3732], ["Sn", "2b", 0, 0.5, 0.5], ["Sn", "2d", 0.5, 0, 0.5]], "relaxed_in": "r²SCAN", "starting_structure": "a calculated one from the Alexandria database"}, "ground_state": {"method": "r²SCAN", "program": "dft", "energy_above_hull_meV_per_atom": 44, "magnetic_order": "none"}, "notes_on_the_results": {"notes": ["The plasma frequency is 1.81 eV along a, 1.77 along c and 1.38 along b, with a root mean square of 1.67. On their own k-mesh, these sums have 0.52 states per eV and atom at the Fermi level.", "The resistivity times λ is 36.3 × 10⁻¹⁶ Ω m² along a, 43.3 along c and 67.0 along b, with a harmonic mean of 45.7."]}, "run_times": {"this_property": ["r²SCAN single point with band energies, 10 runs (18 atoms, 96 k-points): from 13 s (bands at 38 k-points) to 1.9 min (bands at 765 k-points) on 16 vCPUs, summing to 11 min.", "BoltzTraP2, band interpolation and Boltzmann transport, 5 runs (18 atoms, 8 bands): from 3 s (38 irreducible k-points) to 13 s (1,530 irreducible k-points) on 4 vCPUs, summing to 26 s.", "Together these used 3.0 vCPU-hours."]}}